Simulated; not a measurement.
{"formula": "Ba8HfTi7O24", "space_group": "I4mm", "property": "surface energy and band edges", "of": {"face": "(1 0 0)", "terminations": ["HfTi7O16, with Ba8O8 at 2.00 Å beneath it as cut", "Ba8O8, with HfTi7O16 at 2.00 Å beneath it as cut"]}, "method": {"name": "r²SCAN on a slab, with HSE06 for the band edges that are marked so", "program": "dft", "known_error": "In our tests on ten faces, ionisation energies were on average 0.4 eV off in HSE06 and 0.8 in r²SCAN, and up to 1.1 and 1.7 too low (MgO), and seven faces' affinities 0.3 and 0.4 eV off on average, and up to 0.9 and 1.2; the surface energy is untested."}, "notes": ["Those differ slightly, which adds to the error of any difference between the runs, and can by itself fail a check.", "The band edges are the crystal's own, and leave out the face's states in the gap, which either side may hold.", "The cut breaks 24.4 Ba–O (2.78 to 2.96 Å), 5.3 Ti–O (1.95 to 2.02 Å) and 0.8 Hf–O (2.07 Å) bonds per nm², for the two new faces together.", "The slab's two sides differ, so its energy and stress are their means, and any pair of numbers is in the order of the terminations.", "The slab is bare and stoichiometric. A learned potential (PET-OMat) chose its cut and starting positions, from which r²SCAN relaxed it, with its middle held. A reconstruction may have been missed.", "The values leave out spin–orbit coupling.", "The remaining notes are on the crystal's structure and ground state.", "The gap in r²SCAN is typically 20 to 30% too narrow, by our tests."], "values": {"mean_surface_energy_J_per_m2": 1.13, "ionisation_energy_eV": [6.65, 3.06], "electron_affinity_eV": [4.4, 0.8], "ionisation_energy_hse06_eV": [7.29, 3.73], "electron_affinity_hse06_eV": [3.95, 0.38], "filled_surface_states_above_valence_top_eV": 0.88, "mean_tensile_surface_stress_averaged_over_directions_N_per_m": 1.9, "outer_atoms_move_out_from_slab_middle_A": [{"Hf": -0.01, "Ti": -0.14, "O": {"least": -0.08, "greatest": 0.06}}, {"O": -0.04, "Ba": -0.1}]}, "structure": {"cell": {"a": 8.004, "c": 16.408}, "sites": [["Ba", "8c", 0.2456, 0.2456, 0], ["Ba", "8c", 0.2483, 0.2483, 0.2525], ["Hf", "2a", 0, 0, 0.6262], ["Ti", "2a", 0, 0, 0.1311], ["Ti", "2a", 0, 0, 0.3797], ["Ti", "2a", 0, 0, 0.877], ["Ti", "4b", 0, 0.5, 0.1319], ["Ti", "4b", 0, 0.5, 0.3809], ["O", "2a", 0, 0, 0.2435], ["O", "2a", 0, 0, 0.4927], ["O", "2a", 0, 0, 0.7496], ["O", "2a", 0, 0, 0.9913], ["O", "4b", 0, 0.5, 0.2432], ["O", "4b", 0, 0.5, 0.4914], ["O", "8d", 0.2488, 0, 0.3715], ["O", "8d", 0.2488, 0, 0.1221], ["O", "8d", 0.2513, 0, 0.8718], ["O", "8d", 0.2582, 0, 0.6202]], "relaxed_in": "r²SCAN", "starting_structure": "an ordered model of a disordered alloy, made by putting other elements into a structure from the Materials Project or the Crystallography Open Database and relaxing it with the learned potential PET-OMat", "slab": {"atoms": 200, "thickness_A": 20.0, "surface_cell": {"a": 8.0, "b": 16.41, "gamma": 90.0}}}, "ground_state": {"method": "r²SCAN", "program": "dft", "energy_above_hull_meV_per_atom": 6, "magnetic_order": "none"}, "run_times": {"this_property": ["The learned potential PET-OMat, first guess at the structure, which DFT may not use (40 atoms): 9 s on 4 vCPUs (AMD EPYC).", "The learned potential PET-OMat, screening and relaxations of candidate slabs, 6 runs: from 76 s (at most 128 atoms, 1 face) to 8.2 min (at most 200 atoms, 5 faces) on 16 vCPUs, summing to 21 min.", "r²SCAN single point, 19 runs: from 23 s (80 atoms, 4 k-points, cell with vacuum) to 6.9 min (200 atoms, 9 k-points, cell with vacuum) on 16 vCPUs, summing to 55 min.", "r²SCAN single point, 6 runs (40 atoms): from 24 s (3×3×3 k-mesh) to 71 s (54 k-points) on 4 vCPUs (AMD EPYC), summing to 4.9 min.", "r²SCAN single point, 2 runs (200 atoms, 28 k-points, cell with vacuum): 13 to 15 min each on 32 vCPUs (AMD EPYC).", "r²SCAN relaxation in a fixed cell, 4 runs (cell with vacuum): from 47 s (80 atoms, 4 k-points, 7 steps) to 2.7 min (200 atoms, 2 k-points, 7 steps) on 16 vCPUs (AMD EPYC), summing to 6.0 min.", "r²SCAN single point with band energies, 2 runs (cell with vacuum): 2.6 min (120 atoms, 9 k-points, bands at 10 k-points) and 9.7 min (200 atoms, 6 k-points, bands at 14 k-points) on 16 vCPUs (AMD EPYC).", "r²SCAN single point with band energies (40 atoms, 16 k-points, bands at 1 k-point): 20 s on 4 vCPUs (AMD EPYC).", "HSE06 single point (40 atoms, 16 k-points): 51 s on 16 vCPUs (AMD EPYC).", "HSE06 single point (120 atoms, 2 k-points, cell with vacuum): 81 min on 32 vCPUs (Intel Xeon).", "HSE06 single point (80 atoms, 4 k-points, cell with vacuum): 81 min on 16 vCPUs (AMD EPYC).", "r²SCAN single point, 4 runs (120 atoms, cell with vacuum): from 3.5 min (9 k-points) to 16 min (49 k-points) on 16 vCPUs (AMD EPYC), summing to 39 min.", "Together these used 116 vCPU-hours.", "These runs were for 8 cuts of its faces together."]}}